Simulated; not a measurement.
{"formula": "Cu3NbS4", "space_group": "P-43m", "property": "Raman spectrum", "method": {"name": "harmonic modes at Γ, from force constants, Born charges and Raman tensors by perturbation theory in r²SCAN, with Placzek's formula for a powder's areas at 532 nm and 300 K, off resonance", "program": "The DFT code, with our own scripts for the modes, their symmetries and their areas", "known_error": "In our tests on 40 insulators, half of 110 measured Raman lines were met within 1.4%, and nine in ten within 7%; the line of largest area was the one that is measured strongest in 8 of 10 crystals (whose spectra we took from memory), and no efficiency was set against a measured one."}, "notes": ["Strongest means of largest area. Widths aren't calculated, and a narrow line may stand taller.", "Only a few kinds of bond are examined in naming a mode's motion, so it may also stretch others.", "The remaining notes are on the crystal's structure and ground state.", "r²SCAN puts Cu's and Ag's filled d levels too high, so such a compound's gap is typically 0.6 to 1.1 eV too narrow, and can close."], "caution": "Some of these results are doubtful; see the notes after them.", "structure": {"cell": {"a": 5.485}, "sites": [["Cu", "3c", 0, 0.5, 0.5], ["Nb", "1b", 0.5, 0.5, 0.5], ["S", "4e", 0.2568, 0.2568, 0.2568]], "relaxed_in": "r²SCAN", "starting_structure": "a measured one from the Crystallography Open Database"}, "values": {"lines_allowed_by_symmetry": 6, "strongest_line_cm-1": 411, "strongest_line_percent_of_area": 50, "strongest_line_efficiency_1e-9_per_cm_per_sr": 1900, "total_efficiency_1e-9_per_cm_per_sr": 3800, "lines": [{"frequency_cm-1": 125, "symmetry": "T2", "area_percent_of_strongest": 36, "kinetic_energy_and_motion": "Cu 78%, Nb 20%"}, {"frequency_cm-1": 198, "symmetry": "T2", "area_percent_of_strongest": 11, "kinetic_energy_and_motion": "Cu 60%, Nb 22%, S 18%"}, {"frequency_cm-1": 241, "symmetry": "T2", "area_percent_of_strongest": "<1", "kinetic_energy_and_motion": "S 83%; stretches Cu–S"}, {"frequency_cm-1": 268, "symmetry": "E", "area_percent_of_strongest": 54, "kinetic_energy_and_motion": "S 100%; stretches Cu–S"}, {"frequency_cm-1": 411, "symmetry": "A1", "area_percent_of_strongest": 100, "kinetic_energy_and_motion": "S 100%; stretches Nb–S"}, {"frequency_cm-1": 433, "symmetry": "T2", "area_percent_of_strongest": "<1", "kinetic_energy_and_motion": "S 66%, Nb 32%; stretches Nb–S"}], "optical_modes_by_where_symmetry_allows_them": {"Raman": "A1 + E", "Raman and infrared": "4T2", "neither Raman nor infrared": "2T1"}, "mean_electronic_permittivity": 6.12}, "measured": ["The measured highest infrared-active phonon that isn't an LO mode is 440 cm⁻¹, by infrared reflectivity (quoted by Salas et al., Revista Latinoamericana de Metalurgia y Materiales, 2014).", "A measured frequency includes anharmonicity, which a harmonic one leaves out, and a mode that the measurement doesn't see can lie higher."], "ground_state": {"method": "r²SCAN", "program": "dft", "energy_above_hull_meV_per_atom": 0, "magnetic_order": "none"}, "notes_on_the_results": {"notes": ["In the vibration at 411 cm⁻¹, with the largest move of an atom taken as 0.1 Å, the first-order changes of length include +0.10 Å for Nb–S (2.31 Å long) and +0.03 Å for Cu–S (2.35 Å long).", "With a least direct gap of only 2.26 eV in r²SCAN, the Raman strengths are rough, and in our test a gap of 1.2 eV gave ZnO the wrong strongest line. They grow fast as a gap narrows, so any error in the gap shows in them, and a laser of 2.33 eV that is near the real gap, or above it, gives other strengths, by resonance.", "Polar modes are given at their transverse frequencies, with only the Raman area that is scattered within about 15 cm⁻¹ of those. Their longitudinal and oblique waves scatter at other frequencies, up to 442 cm⁻¹, and are left out of the lines, the total and the shares.", "A separate calculation of its harmonic spectrum, by frozen waves, found no imaginary mode at its own wavevectors."]}, "run_times": {"this_property": ["r²SCAN DFPT Γ-point phonons, permittivity and Born charges with their ground state (8 atoms, 5×5×5 k-mesh, further k-points of its own for the field's response): 19 s on 16 vCPUs (AMD EPYC).", "r²SCAN DFPT Raman tensors and χ⁽²⁾ with their ground state (8 atoms, 5×5×5 k-mesh, further k-points of its own for the field's response): 29 s on 16 vCPUs (AMD EPYC).", "Together these used 13 vCPU-minutes."]}}